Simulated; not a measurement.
{"formula": "Sr3Pd2Sn3", "space_group": "Cmcm", "property": "relaxed structure and formation energy", "method": {"name": "r²SCAN", "program": "dft", "known_error": "On alloys and other crystals with few anions or none in our tests, it missed measured formation enthalpies by 0.05 eV per atom and volumes by 1.5% on average. Its competing phases and elements may have used any of our builds. Put on one zero, their energies agreed within 0.13 meV per atom in nine of ten, but about one magnetic run in fifty ended in another state."}, "notes": ["A learned potential took the relaxation's first steps, and DFT finished it. No distortion of lower symmetry was looked for, except any that an order of spins or orbitals brings, so the crystal may be unstable against one.", "The values with spin–orbit coupling rest on a further run, with no atom moved. All the others leave it out.", "The hull is built from a list of measured and predicted phases of these elements, in the same method. Most of those were relaxed by a learned potential and then loosely by DFT, which in a few left the potential's cell as it was.", "In our tests the cohesive energies of 22 transition metals missed by 0.4 eV per atom on average, and a compound carries its elements' errors in proportion.", "The states at the Fermi level are averaged over about 0.1 eV.", "A label such as Sr1 counts that element's sites, in the structure's order.", "The formation energy is relative to fcc Sr (ferromagnetic in r²SCAN, unlike the real metal; the moments lower that metal by about 8 meV per Sr atom), fcc Pd (ferromagnetic in r²SCAN, unlike the real metal; the moments lower that metal by about 10 meV per Pd atom) and grey Sn.", "Our list of phases has no other structure of this formula, so none was compared.", "r²SCAN puts grey tin, the reference for Sn, about 0.1 eV per atom too far below white tin, the metal (against the real difference in Mehl et al., arXiv:2010.07168). So a metal's formation energy can be about 0.1 eV too high for each Sn atom, as our fit to measured intermetallics also finds, with a wide scatter. That changes its energy above the hull only where elemental Sn is a competing phase."], "values": {"formation_energy_eV_per_atom": -0.76, "energy_above_hull_meV_per_atom": 45, "cohesive_energy_eV_per_atom": 3.68, "band_gap_eV": 0.0, "states_at_fermi_level_per_eV_per_atom": 0.75, "unenhanced_sommerfeld_coefficient_mJ_per_K2_per_mol_of_atoms": 1.77, "density_g_per_cm3": 6.27, "volume_Å3_per_atom": 27.55, "magnetic_order": "none", "formation_energy_with_spin_orbit_eV_per_atom": -0.76, "band_gap_with_spin_orbit_eV": 0.0, "states_at_fermi_level_with_spin_orbit_per_eV_per_atom": 0.75, "dimensions_of_bonding": 3, "is_polar": false, "nearest_neighbours_Å": {"Pd–Sn": 2.73, "Sr–Sn": 3.29, "Sr–Pd": 3.3}, "neighbours": {"Sr1": "5 Sn (2 at 3.29, 1 at 3.43 and 2 at 3.47 Å), 4 Pd at 3.52 Å and 6 Sr (2 at 4.00 and 4 at 4.06 Å)", "Sr2": "4 Pd (1 at 3.30, 2 at 3.39 and 1 at 3.74 Å), 7 Sn (4 at 3.44, 1 at 3.47 and 2 at 3.63 Å) and 4 Sr (1 at 4.00, 1 at 4.02 and 2 at 4.06 Å)", "Pd": "4 Sn (2 at 2.73, 1 at 2.79 and 1 at 2.82 Å) and 6 Sr at 3.30 to 3.74 Å", "Sn1": "2 Pd at 2.79 Å (121° apart) and 7 Sr (2 at 3.29, 1 at 3.43 and 4 at 3.44 Å)", "Sn2": "3 Pd (2 at 2.73 and 1 at 2.82 Å), 1 Sn at 3.33 Å and 6 Sr (2 at 3.44, 2 at 3.47 and 2 at 3.63 Å)"}, "lowest_mixture_of_other_formulas": [{"formula": "SrPdSn", "space_group": "P2_1/c", "share_of_atoms": 0.75, "formation_energy_eV_per_atom": -0.808, "structure_is_from": "Alexandria"}, {"formula": "SrSn", "space_group": "Cmcm", "share_of_atoms": 0.25, "formation_energy_eV_per_atom": -0.795, "structure_is_from": "the Materials Project"}], "energy_above_that_mixture_meV_per_atom": 45}, "structure": {"cell": {"a": 4.765, "b": 11.405, "c": 16.22}, "sites": [["Sr", "4c", 0, 0.132, 0.25], ["Sr", "8f", 0, 0.4217, 0.1111], ["Pd", "8f", 0, 0.2897, 0.6002], ["Sn", "4c", 0, 0.8309, 0.25], ["Sn", "8f", 0, 0.1365, 0.0359]], "relaxed_in": "r²SCAN", "before_relaxation": {"source": "a calculated one from the Alexandria database", "space_group": "Cmcm", "cell": {"a": 4.795, "b": 11.461, "c": 16.276}, "sites": [["Sr", "4c", 0, 0.1337, 0.25], ["Sr", "8f", 0, 0.4226, 0.1111], ["Pd", "8f", 0, 0.2894, 0.6012], ["Sn", "4c", 0, 0.8336, 0.25], ["Sn", "8f", 0, 0.1367, 0.0357]]}}, "notes_on_the_results": {"notes": ["The relaxed crystal is itself among the listed phases, one from Alexandria.", "No moments survive from a start with parallel spins."]}, "run_times": {"relaxation_and_ground_state": ["The learned potential PET-MAD, first guess at the structure, which DFT may not use (16 atoms): 9 s on 4 vCPUs (AMD EPYC).", "r²SCAN single point, 2 runs (16 atoms): 24 s (96 k-points, light settings) and 30 s (24 k-points, spin-polarised) on 4 vCPUs (AMD EPYC).", "r²SCAN single point, 2 runs (16 atoms): 14 s (96 k-points, spin-polarised, light settings) and 18 s (288 k-points) on 16 vCPUs (AMD EPYC).", "r²SCAN relaxation (16 atoms, 96 k-points, 6 steps): 23 s on 16 vCPUs (AMD EPYC).", "r²SCAN single point with band energies (16 atoms, 120 k-points, bands at 112 k-points): 31 s on 16 vCPUs (AMD EPYC).", "r²SCAN single point with density of states (16 atoms, 54 k-points, 432-point k-mesh for the density of states): 24 s on 16 vCPUs (AMD EPYC).", "r²SCAN+SOC single point with density of states (16 atoms, 54 k-points, 432-point k-mesh for the density of states): 78 s on 16 vCPUs (AMD EPYC).", "Together these used 54 vCPU-minutes."]}}